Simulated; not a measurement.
{"formula": "YZnGa3", "space_group": "C2", "property": "plasma frequency and Fermi velocity", "method": {"name": "r²SCAN", "program": "The DFT code and BoltzTraP2 26.3.1", "known_error": "In our tests on 28 metals, its plasma frequencies missed the measured ones by 13% in the median and were mostly too high, most of all in the magnets Fe and FeSn, at 1.7 and 2.6 times the measured."}, "notes": ["BoltzTraP2 interpolated the bands from 14138 irreducible k-points. The sums over the Fermi surface are at 300 K, without spin–orbit coupling. The plasma frequency is Drude's, unscreened. All electrons are taken to have one mean free path λ, which isn't calculated. Correlations that make electrons heavier are left out."], "structure": {"cell": {"a": 5.894, "b": 5.914, "c": 5.973, "beta": 117.78}, "sites": [["Y", "2a", 0, 0, 0], ["Zn", "2b", 0, 0.7706, 0.5], ["Ga", "2b", 0, 0.2253, 0.5], ["Ga", "4c", 0.0902, 0.4992, 0.2277]], "relaxed_in": "r²SCAN", "starting_structure": "a calculated one from the Alexandria database"}, "values": {"plasma_frequency_eV": 3.5, "rms_fermi_velocity_1e5_m_per_s": 6.35, "resistivity_times_mean_free_path_1e-16_ohm_m2": 27.7, "lowest_plasma_frequency_eV": 3.19, "highest_plasma_frequency_eV": 3.94, "resistivity_times_mean_free_path_along_best_axis_1e-16_ohm_m2": 23.4, "resistivity_times_mean_free_path_along_worst_axis_1e-16_ohm_m2": 32.1}, "ground_state": {"method": "r²SCAN", "program": "dft", "energy_above_hull_meV_per_atom": 36, "magnetic_order": "none"}, "notes_on_the_results": {"notes": ["The plasma frequency is 3.94 eV at 14° from the normal to the bc plane, 3.31 along b and 3.19 at 14° from c, with a root mean square of 3.50. On their own k-mesh, these sums have 0.21 states per eV and atom at the Fermi level.", "The resistivity times λ is 23.4 × 10⁻¹⁶ Ω m² at 7° from [101], 29.2 along b and 32.1 at 7° from [10−1], with a harmonic mean of 27.7."]}, "run_times": {"this_property": ["r²SCAN single point with band energies, 5 runs (5 atoms, 512 k-points): from 24 s (bands at 221 k-points) to 54 s (bands at 320 k-points) on 4 vCPUs (Intel Xeon), summing to 3.1 min.", "r²SCAN single point with band energies, 8 runs (5 atoms, 512 k-points): from 11 s (bands at 632 k-points) to 70 s (bands at 3,534 k-points) on 16 vCPUs, summing to 5.5 min.", "BoltzTraP2, band interpolation and Boltzmann transport, 3 runs (5 atoms): from 8 s (3 bands, 221 irreducible k-points) to 21 s (4 bands, 1,708 irreducible k-points) on 4 vCPUs (AMD EPYC), summing to 38 s.", "BoltzTraP2, band interpolation and Boltzmann transport, 2 runs (5 atoms, 4 bands): 66 s (4,814 irreducible k-points) and 11 min (14,138 irreducible k-points) on 32 vCPUs (AMD EPYC).", "Together these used 8.1 vCPU-hours."]}}